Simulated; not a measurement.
{"formula": "Ca3Au9Al2", "space_group": "Immm", "property": "electric field gradients and quadrupole couplings", "method": {"name": "r²SCAN", "program": "dft", "known_error": "These runs use's own PAW data, which differ from the ground state's."}, "notes": ["The gradients are for atoms at rest. Vzz is the tensor's principal value of largest size. A coupling is the size of eQVzz/h, for the isotope's tabulated quadrupole moment Q (Stone, IAEA, INDC(NDS)-0833, 2021). A site's number counts its element's sites in the structure's order.", "Spin–orbit coupling is left out, which can move the gradients at and beside Au. In our tests it moved some heavy elements' by next to nothing, and Bi's in Bi₂Se₃ by over half."], "caution": "Some of these results are doubtful; see the notes after them.", "structure": {"cell": {"a": 4.112, "b": 10.798, "c": 12.884}, "sites": [["Ca", "2a", 0, 0, 0], ["Ca", "4i", 0, 0, 0.2996], ["Au", "2d", 0.5, 0, 0.5], ["Au", "8l", 0, 0.2954, 0.1313], ["Au", "8l", 0, 0.3742, 0.3487], ["Al", "4h", 0, 0.201, 0.5]], "relaxed_in": "r²SCAN", "starting_structure": "a calculated one from the Alexandria database"}, "values": {"sites": {"Ca1": {"Vzz_1e21_V_per_m2": 1.87, "asymmetry": 0.05, "isotope": "43Ca", "quadrupole_coupling_size_MHz": 1.85, "highest_NQR_line_MHz": 0.395}, "Ca2": {"Vzz_1e21_V_per_m2": -1.59, "asymmetry": 0.49, "isotope": "43Ca", "quadrupole_coupling_size_MHz": 1.57, "highest_NQR_line_MHz": 0.328}, "Au1": {"Vzz_1e21_V_per_m2": 12.9, "asymmetry": 0.69, "Vzz_axis": "along a", "isotope": "197Au", "quadrupole_coupling_size_MHz": 171, "highest_NQR_line_MHz": 91.7}, "Au2": {"Vzz_1e21_V_per_m2": 13.3, "asymmetry": 0.08, "Vzz_axis": "towards a neighbouring Au", "isotope": "197Au", "quadrupole_coupling_size_MHz": 176, "highest_NQR_line_MHz": 88.0}, "Au3": {"Vzz_1e21_V_per_m2": -27.4, "asymmetry": 0.03, "Vzz_axis": "towards a neighbouring Au", "isotope": "197Au", "quadrupole_coupling_size_MHz": 363, "highest_NQR_line_MHz": 181}, "Al": {"Vzz_1e21_V_per_m2": -1.59, "asymmetry": 0.54, "isotope": "27Al", "quadrupole_coupling_size_MHz": 5.64, "highest_NQR_line_MHz": 1.61}}}, "ground_state": {"method": "r²SCAN", "program": "dft", "energy_above_hull_meV_per_atom": 59, "magnetic_order": "none"}, "notes_on_the_results": {"notes": ["At Au1, a coarser mesh of k-points changes the gradient by 9%.", "By Löwdin's projections in the DFT code, Au1's d orbitals hold 9.67 electrons, and dxy + dx²−y² − (dxz + dyz)/2 − dz² is −0.01, with z along the axis of Vzz; Au2's d orbitals hold 9.70 electrons, and dxy + dx²−y² − (dxz + dyz)/2 − dz² is −0.03, with z along the axis of Vzz; Au3's d orbitals hold 9.70 electrons, and dxy + dx²−y² − (dxz + dyz)/2 − dz² is +0.03, with z along the axis of Vzz. These counts move charge from anions to cations, so they compare only between sites with like neighbours, and to about 0.03 electron. A positive imbalance makes Vzz more positive, but uneven p orbitals, which aren't counted, often outweigh it.", "The gradient at Au1, Au2 and Au3 is less sure than the known error says. Those of linear gold(I) were 11 to 38% too small, and those of square-planar gold(III) up to 1.9 mm/s off, most of all where the measured one is near zero.", "At Ca1, Ca2 and Al, a coarser mesh of k-points may change the gradient by up to a quarter, or by 0.04 × 10²¹ V/m² where it is small."]}, "run_times": {"this_property": ["r²SCAN single point with electric field gradients (14 atoms, 648 k-points): 2.1 min on 4 vCPUs (Intel Xeon).", "r²SCAN single point with electric field gradients on a coarser k-mesh as a check (14 atoms, 288 k-points): 40 s on 4 vCPUs (Intel Xeon).", "r²SCAN single point (14 atoms, 288 k-points): 15 s on 16 vCPUs (Intel Xeon).", "Together these used 15 vCPU-minutes."]}}